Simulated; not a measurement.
{"formula": "CaMgIn2", "space_group": "P4/mmm", "property": "orbital make-up of the electronic states", "method": {"name": "r²SCAN, with Löwdin's projections of the states", "program": "our DFT code", "known_error": "In our tests on 61 crystals, our DFT code and VASP agreed within 0.05 eV on a centre and 1 point on a share nine times in ten, but another choice of orbitals often changes a share by 10 to 60% of itself, and typically moves a centre by 0.1 eV, or by 0.3 for an early metal's d and 0.7 for a metal's p."}, "notes": ["Our DFT code projects the states on free atoms' orbitals, made orthogonal by Löwdin's method, and our own script averages over energy, so counts and shares are approximate.", "A shell's centre is the mean energy of the middle 80% of its filled states, over all its element's atoms, and its marks are the means around their 10% and 90% points. Its count includes its share of the bonds, so a formally empty shell has one too.", "Energies are from the Fermi level, and states are counted down to −17 eV. A shell may have gaps between its marks, so its centre is a mean and needn't be a level. Weight in a distant band can pull a mark far out, and the centre too.", "Densities of states are of both spins, and are converged to about 5%, except beside narrow peaks and in dips. Those at the Fermi level are averaged over about 0.1 eV, so beside a steep edge they take in its tail.", "The rest of the states lies in shells that aren't named, such as most elements' outer s, or in no orbital, as between the atoms. Most metals' empty p shells aren't projected on, so their neighbours' counts and shares take in part of that weight.", "The empty d shell of Ca is projected on for the shares, and not for the counts.", "The d shell of Ca is wide enough to take in part of the neighbours' states, so its weight at the Fermi level can be too high.", "These states are calculated without spin–orbit coupling, which would split In 5p."], "structure": {"cell": {"a": 3.659, "c": 7.518}, "sites": [["Ca", "1a", 0, 0, 0], ["Mg", "1b", 0, 0, 0.5], ["In", "2h", 0.5, 0.5, 0.2823]], "relaxed_in": "r²SCAN", "starting_structure": "a calculated one from the Alexandria database"}, "values": {"filled_shells": {"In 5s": {"electrons_per_atom": 1.5, "centre_eV": -5.39, "lower_mark_eV": -7.8, "upper_mark_eV": -1.8}, "In 5p": {"electrons_per_atom": 2.8, "centre_eV": -2.37, "lower_mark_eV": -5.9, "upper_mark_eV": -0.6}}, "states_at_the_fermi_level_per_eV_per_atom": 0.31, "mean_states_per_eV_per_atom_in_ranges_from_the_fermi_level": {"−1.5 to 0 eV": 0.41, "−0.3 to 0 eV": 0.27, "0 to 0.3 eV": 0.35, "0 to 1.5 eV": 0.48}, "shares_at_the_fermi_level_percent": {"In 5p": 59, "Ca 3d": 20, "In 5s": 11, "the rest": 11}, "states_at_the_fermi_level_per_eV_per_atom_of_its_element": {"Ca 3d": 0.25, "In 5s": 0.066, "In 5p": 0.36}}, "ground_state": {"method": "r²SCAN", "program": "our DFT code", "energy_above_hull_meV_per_atom": 60, "magnetic_order": "none"}, "notes_on_the_results": {"notes": ["Within 1.5 eV of the Fermi level the density of states, per eV and atom and averaged over about 0.1 eV, is highest (0.60) at +1.15 eV. Within 1.5 eV of the Fermi level it is lowest (0.26) at −0.15 eV."]}, "run_times": {"this_property": ["Our DFT code, r²SCAN single point with density of states, 2 runs (4 atoms, 500 k-points, 2,916-point k-mesh for the density of states): 34 to 35 s each on 4 vCPUs (Intel Xeon).", "Of these, the runs added for the analysis of the shells (methods run: r²SCAN) used 2.3 vCPU-minutes.", "Of these, the runs added for the analysis of the Fermi level (methods run: r²SCAN) used 2.3 vCPU-minutes.", "A calculation may also rest on runs that weren't added for it."]}}